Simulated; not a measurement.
{"title": "A matched pair for the selective deposition of HfO₂: HfCl₄, with Hacac as the inhibitor, on Co(0001) and on SiO₂", "precursor": "HfCl₄ [hafnium tetrachloride]", "inhibitor": "Hacac [acetylacetone (enol)]", "co-reactant": "H₂O [water]", "series": ["Selective deposition: HfCl₄ [hafnium tetrachloride], after Hacac [acetylacetone (enol)], on two surfaces. The first is each member in turn, and the second is amorphous SiO₂ with 4.1 OH per nm²", "Selective deposition: each precursor, after Hacac [acetylacetone (enol)], on two surfaces. The first is bare Co(0001), and the second is amorphous SiO₂ with 4.1 OH per nm²", "Selective deposition: HfCl₄ [hafnium tetrachloride], after each inhibitor, on two surfaces. The first is bare Co(0001), and the second is amorphous SiO₂ with 4.1 OH per nm²"], "method": "Plane-wave PAW DFT, on periodic slabs. Learned potentials quenched any glass and proposed the poses and paths, and r²SCAN+rVV10 refined the lowest, so it gives the structures, bond lengths and charges. The other functionals' energies are single points on those structures, with hybrids only where the slab has a gap. A lower pose or path may exist, and only a few sorts of first reaction were searched. On a layer those were up to three sorts at what is left of the surface, and one attack on the inhibitor.", "known_errors": "Such calculations failed our test of whether they predict a measured selectivity. A kinetic rule, which we fixed beforehand, turned their energies into a call of growth on one surface, on the other, or with no selectivity. It was right for 22 of 50 published cases (44%), where always saying “no selectivity” is right for 25. Of the 25 selective cases it got 6 and had 3 backwards, and it called 9 of the other 25 selective. Where all the functionals agreed it was right for 19 of 38. On 24 further cases it got 11, as does that same guess. This tests the slabs, the energies and that rule together, and says nothing of any one energy's accuracy. The simpler comparisons of rates that are given here weren't tested themselves, and neither they nor the methods' agreement should be read as a forecast of whether or where a film grows. Each surface is one small, ideal patch, which is taken to stay as it is. A rate is that of the most reactive site that was found, however scarce, so a face with few such sites can seem as reactive as one with many. Steps, grain boundaries, dirt, later reactions, the precursor's decomposition in the gas and the growth of nuclei are left out, so a ratio of first steps' rates isn't a film's selectivity. This method's transition states missed our check against measurements: r²SCAN+rVV10 put 18 of 19, mostly of small molecules on silicon and metals, lower against the gas than experiments do, and was off by 0.38 eV on average (76% of their mean size, or 3.7 decades in a rate at 250 °C), and rev-vdW-DF2 by 0.30 eV (59%). A second check judged r²SCAN+rVV10's mean errors by pass marks that we fixed beforehand. Its measurements are mostly of small molecules, and its desorptions mostly of weakly bound ones, near 200 K. The 55 free-energy barriers to desorption from metals were 22% off, mostly too high, which passes, but is no better than guessing one value for all (rev-vdW-DF2 was 30% off, mostly too low, and misses). Without Au and Ag r²SCAN+rVV10's error is 32%, which would miss. The 31 on bare oxides and graphite were 18% off, which passes (rev-vdW-DF2 was 29% off, and misses). The 20 prefactors of desorption were 1.5 decades off, mostly too high, which only just passes, but is no better than guessing one value for all. The 16 free-energy barriers to a first reaction on metals were 26% off, mostly too low, which misses (rev-vdW-DF2 was 26% off, mostly too low, and misses). The 14 free-energy barriers to a layer's decomposition on metals were 51% off, mostly too high, which misses, and is no better than guessing one value for all (rev-vdW-DF2 was 50% off, and misses). The worst was four times too high, in a perfect layer that left its fragments no free site, and 3 more layers gave no value. The 10 chances that a precursor reacts at a collision were 4.2 decades off, too high in 8, which misses, and is no better than guessing one value for all (rev-vdW-DF2 was 4.0 decades off, too high in 8, and misses). About half of those references are our estimates from the dose that saturates a face, whereas the calculation is for its best site. The 12 chances that H₂ or CH₄ reacts at a collision with a metal were 1.6 decades off, too high in 12, which passes (rev-vdW-DF2 was 1.0 decades off, too high in 10, and passes). The 43 full layers' densities were 27% off, which misses. On metals the outcome was right for 42 of 43 molecules that react on heating, and 18 of 27 that leave whole, which misses. Another 5 of its slowest cases hadn't ended. No rate was checked for a precursor of Mo, Ru or Hf, on a native oxide, or for any precursor on a layer. The SiO₂ slab isn't in its lowest form. The values here count from the slab as it was prepared, unless they say otherwise.", "definitions": "Energies are electronic ones, in eV, with no zero-point term. A binding energy, a top and a reaction energy count from the surface and the molecule apart, and are negative where they lie lower. A reaction's top is its highest saddle, or what stands in for one, and its products may lie higher still. Its barrier is that top above the whole molecule's bound state, as it's given. No barrier was searched between that state and the gas or a path's start, so the desorption barrier is taken as the binding's size. A reaction's values are those of the site where its path was followed, and its product may lie lower at another. A table of the fastest reaction's rates takes each method's own fastest at each temperature. But on a layer each reaction's way in from the gas was followed too, and gives the top where it's the harder step. A layer's loss counts from the intact layer, with any co-reactant apart. It's that of one of the better-held molecules, so a weaker one may go sooner, and the last ones later. A method that has no value for it is given r²SCAN+rVV10's in the fates. Those and the uptakes are a freshly dosed layer's, before any co-reactant. A star marks what is bound to the surface, and ·H a molecule or ligand that has taken up a hydrogen.", "rates": {"about": "Rates are by transition-state theory, from each named method's energies on r²SCAN+rVV10's structures, with a value for each temperature. The spread is the range of the methods' logarithms. rev-vdW-DF2 and optB88-vdW are close kin, so their agreement shows little. Gases are ideal, with their translation, rigid rotation, symmetry number and spin. Calculated vibrations are r²SCAN+rVV10's harmonic ones, of the whole molecule and of the surface's light atoms that it engages. A small imaginary one counts as real, and any under 50 cm⁻¹ is raised to that. Vibrations from the clean face are r²SCAN+rVV10's harmonic ones for the same sort of state without the inhibitor, so they leave out any entropy that crowding takes. Estimated vibrations come from a rule of ours, which turns a gas's rigid motions into soft vibrations and is fitted to calculated ones, so their prefactors are only typical ones. On 919 calculated states, most of them outside that fit, it misses the free energy's thermal part by 12% on average (about 13-fold in a rate at 280 °C), and by far more with bulky ligands, so it's shifted to match a like calculated state where there is one. Every site is taken to cover 0.2 nm², to match the calculated one, to ignore its neighbours and to trap each molecule that strikes it while it's empty. Desorption follows from that by detailed balance. “At once” marks a constant over kT/h, about 10¹³ s⁻¹, where this theory fails and no spread is given. A reaction's rate is how fast an unreacted site is converted for good, if that were its only reaction. A product can fall back until its by-product leaves, or until a further step uses it up, which is assumed to take a second. Only the time that a site spends unreacted is counted, so a rate can exceed that step's. A layer's group that leaves as a molecule counts as lost only once it's in the gas. An H atom that splits off an arriving molecule on a metal is assumed not to return. The rate includes the wait for a molecule, so it can't exceed the collisions, and methods that all reach that limit may still differ on the barrier. Tunnelling, other conformers and a weakly bound molecule's free gliding are left out, so the spread isn't the whole error. These are single steps on an ideal face, and not rates of growth.", "celsius": [150, 250, 350], "pressures_Pa": {"precursor": 10, "inhibitor": 100, "co-reactant": 100}}, "surfaces": {"Co(0001)": {"is": "bare Co(0001)", "work_function_eV": {"r²SCAN+rVV10": 5.11}}, "SiO₂": {"is": "amorphous SiO₂ with 4.1 OH per nm²", "note": "This is one patch of 1.5 nm² of one glass, whose sites differ from each other and from other patches'. It has strained small rings, and hollows about 5 Å deep.", "slab's_band_edges_from_the_vacuum_eV": {"r²SCAN+rVV10": {"highest_filled": -8.15, "lowest_empty": -1.93}, "HSE06-D3(BJ)": {"highest_filled": -9.09, "lowest_empty": -1.75}}}}, "precursor_on_the_clean_surfaces": {"Co(0001)": {"cell": "0.84 nm², 64 atoms before the gas, 3×3 k-points and 510 eV", "whole_molecule": {"held_by": "7 bonds between its Hf and the face's Co and 6 bonds between its Cl and the face's Co", "shortest_distances_Å": {"its Hf to the face's Co": 2.31, "its Cl to the face's Co": 2.52}, "its_most_stretched_bond": "Hf–Cl, by 11%", "bader_charge_of_the_bound_molecule_e": -0.55, "binding_energy_eV": {"r²SCAN+rVV10": -2.2, "rev-vdW-DF2": -1.86, "optB88-vdW": -1.86, "spread": "0.34 eV (15%)"}, "vibrations": "calculated", "desorption": {"log10_prefactor_per_second_at_250_C": 16.7, "log10_rate_constant_per_second": {"r²SCAN+rVV10": [-8.2, -3.4, -0.2], "rev-vdW-DF2": [-4.2, -0.2, 2.5], "optB88-vdW": [-4.2, -0.1, 2.5], "spread": [4.0, 3.3, 2.7]}}}, "fastest_reaction_by_r²SCAN+rVV10_at_250_C": {"equation": "HfCl₄ → HfCl₃* + Cl*", "doubts": ["Some of these results are doubtful; see the notes after them."], "sort": "scission of its Hf–Cl bond", "lengths_at_its_top_Å": {"Hf–Cl, parting": 2.64}, "bader_charge_of_the_gas's_atoms_at_its_end_e": -0.39, "reaction_energy_eV": {"r²SCAN+rVV10": -2.23, "rev-vdW-DF2": -1.85, "optB88-vdW": -1.87, "spread": "0.38 eV (17%)"}, "vibrations": "calculated", "log10_prefactor_per_second_at_250_C": 12.3, "notes_on_the_results": {"doubts": ["By r²SCAN+rVV10 at 250 °C its product mostly falls back, so its rate rests on the assumed further step, and would be higher if that is quicker, as when its parts move apart on the metal or one of them desorbs."]}}}, "SiO₂": {"whole_molecule": {"held_by": "2 bonds between its Hf and the face's O and 2 hydrogen bonds between its Cl and the face's H", "shortest_distances_Å": {"its Hf to the face's O": 2.32, "its Cl to the face's H": 2.36}, "its_most_stretched_bond": "Hf–Cl, by 6%", "bader_charge_of_the_bound_molecule_e": -0.04, "binding_energy_eV": {"r²SCAN+rVV10": -1.32, "rev-vdW-DF2": -1.03, "optB88-vdW": -1.28, "HSE06-D3(BJ)": -1.36, "ωB97M-V": -1.44, "spread": "0.41 eV (31%)"}, "vibrations": "calculated", "desorption": {"log10_prefactor_per_second_at_250_C": 17.4, "log10_rate_constant_per_second": {"r²SCAN+rVV10": [3.0, 5.7, 7.6], "rev-vdW-DF2": [6.4, 8.5, 9.9], "optB88-vdW": [3.5, 6.2, 8.0], "HSE06-D3(BJ)": [2.5, 5.4, 7.3], "ωB97M-V": [1.6, 4.6, 6.7], "spread": [4.8, 3.9, 3.2]}}}, "fastest_reaction_by_r²SCAN+rVV10_at_250_C": {"equation": "O–H* + HfCl₄ → O–HfCl₃* + HCl", "sort": "exchange of its Cl with the face's O–H", "lengths_at_its_top_Å": {"O–H, parting": 1.39, "H–Cl, forming": 1.43, "Hf–O, forming": 2.1}, "reaction_energy_with_the_by_product_in_the_gas_eV": {"r²SCAN+rVV10": -0.56, "rev-vdW-DF2": -0.43, "optB88-vdW": -0.59, "HSE06-D3(BJ)": -0.66, "ωB97M-V": -0.67, "spread": "0.24 eV (43%)"}, "desorption_barrier_of_the_by_product_eV": {"r²SCAN+rVV10": 0.5, "rev-vdW-DF2": 0.4, "optB88-vdW": 0.49, "HSE06-D3(BJ)": 0.43, "ωB97M-V": 0.49, "spread": "0.10 eV (20%)"}, "vibrations": "calculated", "log10_prefactor_per_second_at_250_C": 12.5}}}, "inhibitor_on_the_clean_surfaces": {"Co(0001)": {"cell": "0.84 nm², 64 atoms before the gas, 3×3 k-points and 540 eV", "whole_molecule": {"held_by": "4 bonds between its C and the face's Co and 2 bonds between its O and the face's Co", "shortest_distances_Å": {"its C to the face's Co": 1.98, "its O to the face's Co": 2.07}, "its_most_stretched_bond": "C–O, by 9%", "bader_charge_of_the_bound_molecule_e": -0.74, "binding_energy_eV": {"r²SCAN+rVV10": -1.35, "rev-vdW-DF2": -1.01, "optB88-vdW": -1.0, "spread": "0.35 eV (26%)"}, "vibrations": "calculated", "desorption": {"log10_prefactor_per_second_at_250_C": 19.0, "log10_rate_constant_per_second": {"r²SCAN+rVV10": [3.4, 6.4, 8.4], "rev-vdW-DF2": [7.5, 9.7, 11.2], "optB88-vdW": [7.6, 9.8, 11.2], "spread": [4.2, 3.4, 2.8]}}}, "fastest_reaction_by_r²SCAN+rVV10_at_250_C": {"equation": "Hacac → C₅H₇O₂* + H*, by C–H scission", "doubts": ["Some of these results are doubtful; see the notes after them."], "sort": "scission of one of its C–H bonds", "lengths_at_its_top_Å": {"C–H, parting": 1.49}, "vibrations": "calculated", "log10_prefactor_per_second_at_250_C": 12.4, "notes_on_the_results": {"doubts": ["By r²SCAN+rVV10 at 250 °C its H could return within a second, so its rate holds only if that H is carried off.", "Its reaction energy is that of a lower form of the product, to which no way was calculated."]}}, "other_reactions": [{"equation": "Hacac → acac* + H*, by O–H scission"}]}, "SiO₂": {"whole_molecule": {"held_by": "1 hydrogen bond between its O and the face's H", "shortest_distances_Å": {"its O to the face's H": 1.67}, "bader_charge_of_the_bound_molecule_e": 0.05, "binding_energy_eV": {"r²SCAN+rVV10": -1.15, "rev-vdW-DF2": -1.07, "optB88-vdW": -1.32, "HSE06-D3(BJ)": -1.18, "ωB97M-V": -1.15, "spread": "0.25 eV (22%)"}, "vibrations": "calculated", "desorption": {"log10_prefactor_per_second_at_250_C": 18.1, "log10_rate_constant_per_second": {"r²SCAN+rVV10": [5.5, 7.9, 9.5], "rev-vdW-DF2": [6.5, 8.7, 10.2], "optB88-vdW": [3.5, 6.3, 8.2], "HSE06-D3(BJ)": [5.1, 7.6, 9.3], "ωB97M-V": [5.5, 7.9, 9.6], "spread": [3.0, 2.4, 2.0]}}}, "fastest_reaction_by_r²SCAN+rVV10_at_250_C": {"equation": "OH* + Hacac → acac* + H₂O", "doubts": ["Some of these results are doubtful; see the notes after them."], "sort": "condensation of its O–H with the face's O–H group", "lengths_at_its_top_Å": {"O–H, parting": 1.37, "Si–O, parting": 1.82, "H–O, forming": 1.07, "Si–O, forming": 1.77}, "desorption_barrier_of_the_by_product_eV": {"r²SCAN+rVV10": 0.53, "rev-vdW-DF2": 0.36, "optB88-vdW": 0.45, "HSE06-D3(BJ)": 0.33, "ωB97M-V": 0.49, "spread": "0.20 eV (38%)"}, "vibrations": "calculated", "log10_prefactor_per_second_at_250_C": 11.8, "notes_on_the_results": {"doubts": ["A stretch of its way has no located saddle, and a higher one may lie there."]}}, "other_reactions": [{"equation": "Hacac → acac* + H*, by O–H scission, opening one of the face's Si–O bonds", "notes_on_the_results": {"doubts": ["At 250 °C its product mostly falls back."]}}]}}, "inhibitor_layers": {"Co(0001)": {"form": "a layer of C₅H₇O₂ from Hacac, held by C–Co and O–Co bonds (Hacac → C₅H₇O₂* + ½ H₂)", "molecules_in_the_cell": 4, "molecules_per_nm2": 2.7, "height_Å": 4.0, "bonds_to_the_face": {"C–Co": {"for_each_molecule": 3.0, "mean_Å": 2.1}, "O–Co": {"for_each_molecule": 4.5, "mean_Å": 2.06}}, "share_of_the_face_hidden_from_above": 0.92, "widest_opening_from_above_Å": 1.2, "widest_opening_with_one_missing_Å": 4.4, "energy_of_adding_the_first_eV": {"r²SCAN+rVV10": -1.78, "rev-vdW-DF2": -1.13, "optB88-vdW": -1.17, "spread": "0.65 eV (37%)"}, "loss_by_H₂O": {"equation": "C₅H₇O₂* + H₂O → Hacac + OH*", "doubts": ["Some of these results are doubtful; see the notes after them."], "reaction_energy_with_the_by_product_in_the_gas_eV": {"r²SCAN+rVV10": 0.77, "rev-vdW-DF2": 0.72, "optB88-vdW": 0.78, "spread": "0.06 eV (8%)"}, "vibrations": "calculated", "log10_rate_per_molecule_per_second": {"r²SCAN+rVV10": [-2.9, -2.0, -1.4], "rev-vdW-DF2": [-3.1, -2.1, -1.5], "optB88-vdW": [-3.0, -2.0, -1.4], "spread": [0.2, 0.1, 0.1]}, "notes_on_the_results": {"doubts": ["A stretch of its way has no located saddle, and a higher one may lie there.", "The layer is crowded, in that its weakest molecule gains 0.7 eV less than a lone one in r²SCAN+rVV10. Any one molecule's loss can relieve that, so a fast loss may only thin the layer."]}}}, "SiO₂": {"doubts": ["Some of these results are doubtful; see the notes after them."], "molecules_in_the_cell": 1, "molecules_per_nm2": 0.7, "height_Å": 4.3, "bonds_to_the_face": {"O–Si": {"for_each_molecule": 2.0, "mean_Å": 1.82}}, "hydrogen_bonds": {"the face's O–H to its O": {"for_each_molecule": 1.0, "mean_Å": 1.97}}, "share_of_the_face_hidden_from_above": 0.24, "widest_opening_from_above_Å": 8.0, "face's_protons_left_in_the_cell": {"O–H": 7}, "energy_of_adding_the_first_eV": {"r²SCAN+rVV10": -1.19, "rev-vdW-DF2": -1.0, "optB88-vdW": -1.19, "HSE06-D3(BJ)": -1.16, "ωB97M-V": -1.25, "spread": "0.25 eV (21%)"}, "notes_on_the_results": {"doubts": ["By r²SCAN+rVV10 this form wouldn't be taken up in 100 s at 100 Pa and then stay for a second, between 100 and 300 °C, so the layer may not form.", "The layer that we call full hides 24% of the face, not counting the face's own groups, and has an opening 8.0 Å wide. One more molecule can be added, and only our criterion on its energy stops the layer there."]}}}, "precursor_on_a_full_layer": {"Co(0001)": {"cell": "1.47 nm², with 168 atoms in the slab and its layer, 2×2 k-points and a cutoff of 540 eV", "whole_molecule": {"held_by": "no bond or hydrogen bond, going by distances", "shortest_distances_Å": {"its Hf to an inhibitor's H": 2.92}, "height_of_its_Hf_above_the_undisturbed_layer's_highest_heavy_atom_Å": 3.0, "bader_charge_of_the_bound_molecule_e": -0.01, "binding_energy_eV": {"r²SCAN+rVV10": -0.45, "rev-vdW-DF2": -0.33, "optB88-vdW": -0.5, "spread": "0.17 eV (38%)"}, "vibrations": "estimated", "desorption": {"log10_rate_constant_per_second": {"r²SCAN+rVV10": [12.5, "at once", "at once"], "rev-vdW-DF2": ["at once", "at once", "at once"], "optB88-vdW": [11.9, 12.8, "at once"]}}}}, "SiO₂": "It wasn't calculated, since this layer isn't shown to stay at any of these temperatures, by any of the methods."}, "precursor_on_a_layer_with_one_molecule_missing": {"Co(0001)": {"cell": "1.47 nm², with 154 atoms in the slab and its layer, 2×2 k-points and a cutoff of 540 eV", "whole_molecule": {"held_by": "bonding of its Hf to an inhibitor's O, bonding of its Hf to the face's Co and bonding of its Cl to the face's Co", "shortest_distances_Å": {"its Hf to the face's Co": 2.78, "its Hf to an inhibitor's O": 1.98}, "height_of_its_Hf_above_the_undisturbed_layer's_highest_heavy_atom_Å": -0.6, "bader_charge_of_the_bound_molecule_e": -0.3, "binding_energy_eV": {"r²SCAN+rVV10": -2.44, "rev-vdW-DF2": -1.97, "optB88-vdW": -2.03, "spread": "0.47 eV (19%)"}, "vibrations": "estimated", "desorption": {"log10_prefactor_per_second_at_250_C": 17.5, "log10_rate_constant_per_second": {"r²SCAN+rVV10": [-10.9, -5.5, -1.8], "rev-vdW-DF2": [-5.2, -0.9, 2.1], "optB88-vdW": [-5.9, -1.4, 1.6], "spread": [5.7, 4.6, 3.9]}}}}, "SiO₂": "It wasn't calculated, since this layer isn't shown to stay at any of these temperatures, by any of the methods."}, "comparison": {"about": "These are calculated steps on ideal slabs, and no forecast of whether or where a film grows, even where the methods agree. A rule that we built on such steps called 22 of 50 published cases of selective deposition rightly (44%), where always saying “no selectivity” gets 25. What follows comes from the same states as the rates above. The precursor's uptake is how often an empty site gains it for at least a second. Where the bound molecule stays that long, every collision is assumed to count, less any that a calculated saddle before that state turns back. Otherwise it's the collisions times the chance of its likeliest reaction that leaves its central atom there. It has a range where a product can fall back or carry that atom off, or where the whole molecule, if it ignored its neighbours, would fill most sites but leaves within a second, as the further step that uses that state up takes a second or no time. Where r²SCAN+rVV10 has a by-product leave within that second, its calculated exit is the further step, and gives no range. By our own criterion the inhibitor stays where a lone molecule takes the layer's form within 100 s at 100 Pa, and then can't return to the gas within a second. A form that loses an H to a metal, or an acidic one to a bare metallic nitride's N or a metal's adsorbed O (whose hop to the metal is assumed), stays instead unless it's over 0.2 eV uphill in free energy, with that H adsorbed or gone as H₂ at 0.1 Pa, and always where we lack the H's energy. The layer is then taken to be complete, unless heat removes one of its molecules, or takes one over the top of a scission on a metal (other than a β hydrogen's), within a second, which may only thin it, and the precursor then has no rate. Nor has it where a form that wouldn't last crosses such a top, or loses one of two fragments other than H, sooner than it returns to the gas. Otherwise, where no form stays the surface is taken to be clean, though a few molecules may still break there, and where only another form does, whose layer wasn't calculated, the precursor has no rate. A layer is full by our own cut-off on what a further molecule gains, and a missing molecule's site is as it was before the inhibitor came. Further bonds, cross-links and reactions of a molecule's leftover ligands are left out, and only a few sorts of loss were searched. A form that has given off a by-product is assumed not to return, though on a hydroxylated oxide it might, by taking a neighbouring OH's proton.", "the_inhibitor's_fate": {"Co(0001)": {"note": "These leave out its decomposition, which has no calculated rate.", "r²SCAN+rVV10": ["stays unless it decomposes", "stays unless it decomposes", "stays unless it decomposes"], "rev-vdW-DF2": ["stays unless it decomposes", "stays but may not fill its layer", "stays but may not fill its layer"], "optB88-vdW": ["stays unless it decomposes", "stays unless it decomposes", "stays but may not fill its layer"]}, "SiO₂": {"r²SCAN+rVV10": ["reacts too slowly to stay", "doesn't stay", "doesn't stay"], "rev-vdW-DF2": ["reacts too slowly to stay", "doesn't stay", "doesn't stay"], "optB88-vdW": ["reacts too slowly to stay", "doesn't stay", "doesn't stay"], "HSE06-D3(BJ)": ["reacts too slowly to stay", "doesn't stay", "doesn't stay"], "ωB97M-V": ["reacts too slowly to stay", "reacts too slowly to stay", "doesn't stay"]}}, "log10_of_the_precursor's_uptake_on_Co(0001)_over_that_on_SiO₂": {"without the inhibitor": {"r²SCAN+rVV10": [0.0, 0.0, 0.0], "rev-vdW-DF2": [0.1, 0.4, "-1.3 to 1.0"], "optB88-vdW": [0.0, 0.0, "-2.0 to 0.1"], "spread": [0.1, 0.4, 2.0]}}, "at_250_C": {"the inhibitor": "By r²SCAN+rVV10, on Co(0001) the inhibitor stays unless it decomposes, and on SiO₂ it doesn't stay. On Co(0001) H₂O removes a better-held molecule of the layer in very roughly 10^2 s (C₅H₇O₂* + H₂O → Hacac + OH*, +0.8 eV), which may only thin it, as it's crowded. What that leaves can differ from the calculated gap. On Co(0001) no rate is given for the layer's loss by heat. On SiO₂ the inhibitor would react in about 10^3.6 s, so a longer dose or a slightly lower barrier would leave some of it.", "without the inhibitor": "By r²SCAN+rVV10, on Co(0001) the precursor binds by 2.2 eV and stays, and is assumed to be taken up at every collision, which is an upper limit, as any barrier on its way in is left out. On SiO₂ the precursor is taken up by reacting (O–H* + HfCl₄ → O–HfCl₃* + HCl), at about 10^4 s⁻¹. Its calculated uptake is within tenfold on the two by all 3 methods. It's over 1 s⁻¹ on both by all 3 methods."}}, "run_times": {"about": "Measured hours of all the calculations that this pair draws on, most of which other records share. A card is a GPU.", "programs": ["dft", "dft", "PET-MAD-S 1.6.0", "PET-OMat-S 1.0.0", "simple-dftd3 1.7"], "r²SCAN+rVV10": {"core_hours": 2906.27}, "rev-vdW-DF2": {"core_hours": 149.47}, "optB88-vdW": {"core_hours": 116.38}, "HSE06-D3(BJ)": {"core_hours": 0.23, "card_hours": 0.08}, "ωB97M-V": {"core_hours": 0.59, "card_hours": 0.17}, "searches, and other runs": {"core_hours": 532.65, "card_hours": 0.24}}}